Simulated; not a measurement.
{"material": "amorphous Y₀.₇Ba₀.₃O₁.₃₅ on GaN", "family": "amorphous insulators on GaN and silicon carbide", "design": {"channel": "GaN", "host": "Y", "guest": "Ba", "share": 0.3, "nitrogen": 0}, "what": "one cell of amorphous Y₀.₇Ba₀.₃O₁.₃₅", "formula": "Ba12Y28O54", "method": "Quenched from the melt with the learned potential PET-MAD, which also gave the vibrations, and relaxed with its cell in r²SCAN (our DFT code). The gap with vibrations is from one snapshot, so its difference from the gap at rest is noisy. A gap is at Γ. It passes over one filled level for every 20 anions, and up to as many empty ones that are spread over fewer than ten atoms. The optical permittivity is from r²SCAN in VASP.", "check_against_measurements": {"summary": "Barriers for holes were compared with 18 photoemission values from three groups, mostly of simple oxides on GaN. A change of insulator within one group's values was 0.63 eV off, against 1.03 eV for predicting no change, but among the metal oxides alone it was hardly better than predicting no change. Barriers for electrons failed the same check (1.6 eV off, no better than no change), and oxynitrides, the interface's own dipole and the other properties are unchecked.", "properties": {"barrier for holes": {"bar": "missed, with an error in a change of 0.63 eV, where 0.5 was allowed and predicting no change gives 1.03", "least_change_taken_as_resolved": "0.65 eV"}}, "failed": {"barrier for electrons": "an error in a change of 1.63 eV, against a bar of 0.50 and 1.60 for predicting no change"}}, "known_limit": "Against 12 measured cases on GaN and SiC, ten of this method's conduction edges were within about 0.8 eV, as often high as low. MgO's was about 3 eV too low, and that of an oxide of Al and Ti 1.5 eV too high. So a change in the barrier for electrons between insulators was no better than predicting none.", "caveats": ["By our own rule, a cell is partly crystallised if its cations' strongest Bragg peak is over half a perfect crystal's. Glassy ones have 0.15 to 0.4 of it, and some lie between.", "The hybrid's gaps of these glasses can miss those of real films by about 2 eV either way. Silica's is 9.9 eV against a measured 8.9 (Afanas'ev and Stesmans, 2000), and MgO's barriers on GaN are 2.3 eV for holes and 0.1 for electrons, against a measured 1.2 and 2.8 (Supardan and colleagues, 2019)."], "quench_ps": 13.8, "partly_crystallised": false, "density_g_cm3": 4.913, "optical_permittivity_zz": 3.581, "gap_ev": {"r2scan": 3.505, "hse06": 4.469, "dielectric_dependent_pbe0": 5.451, "dielectric_dependent_pbe0_with_vibrations": 5.161}, "cations": {"Ba": {"anions_around": 5.583, "median_bond_angstrom": 2.72}, "Y": {"anions_around": 5.571, "median_bond_angstrom": 2.255}}, "largest_force_left_ev_angstrom": 0.024, "structure_from_learned_potential": {"lattice_angstrom": [[11.994, 0.0, 0.0], [0.0, 11.994, 0.0], [0.0, 0.0, 11.994]], "sites_fractional": [["Ba", 0.4849, 0.6284, 0.4867], ["Y", 0.3328, 0.91, 0.8399], ["Y", 0.3104, 0.4019, 0.4636], ["Ba", 0.6882, 0.766, 0.2671], ["Y", 0.7857, 0.0626, 0.1379], ["Ba", 0.4776, 0.0245, 0.1135], ["Y", 0.0536, 0.4041, 0.9721], ["Y", 0.9232, 0.2882, 0.2278], ["O", 0.5353, 0.0402, 0.5254], ["Ba", 0.8954, 0.5495, 0.751], ["O", 0.7886, 0.13, 0.7654], ["O", 0.4603, 0.4075, 0.5708], ["Y", 0.2112, 0.2946, 0.7316], ["Y", 0.9887, 0.8037, 0.1911], ["O", 0.0201, 0.4301, 0.1516], ["O", 0.6427, 0.2507, 0.5068], ["O", 0.8788, 0.6699, 0.2765], ["Y", 0.3368, 0.6874, 0.2231], ["O", 0.1782, 0.4159, 0.5933], ["Y", 0.1397, 0.5097, 0.2674], ["Y", 0.7286, 0.2734, 0.6684], ["O", 0.108, 0.267, 0.8747], ["Ba", 0.7251, 0.8499, 0.6088], ["O", 0.7364, 0.8254, 0.8296], ["O", 0.2673, 0.0228, 0.9565], ["Y", 0.6915, 0.0095, 0.8737], ["Y", 0.8634, 0.5554, 0.1158], ["O", 0.0262, 0.7253, 0.8097], ["Y", 0.6815, 0.0968, 0.4198], ["Y", 0.591, 0.5057, 0.1544], ["O", 0.1414, 0.5274, 0.8797], ["Ba", 0.2504, 0.6186, 0.7061], ["O", 0.33, 0.1448, 0.7115], ["Y", 0.2225, 0.1598, 0.3357], ["O", 0.2926, 0.7432, 0.8962], ["O", 0.5923, 0.802, 0.456], ["Y", 0.5176, 0.4396, 0.7387], ["Y", 0.9759, 0.6488, 0.4374], ["O", 0.47, 0.6112, 0.7548], ["Y", 0.2148, 0.9637, 0.124], ["O", 0.9596, 0.9549, 0.7636], ["O", 0.8225, 0.0239, 0.5114], ["O", 0.0989, 0.1799, 0.6243], ["O", 0.7011, 0.6224, 0.08], ["O", 0.0562, 0.9625, 0.5224], ["O", 0.9473, 0.6989, 0.0395], ["O", 0.8092, 0.1564, 0.299], ["O", 0.6074, 0.5556, 0.3319], ["O", 0.8331, 0.9715, 0.9886], ["O", 0.1805, 0.3463, 0.3462], ["Y", 0.9013, 0.8277, 0.9053], ["Ba", 0.5672, 0.7193, 0.9178], ["O", 0.5608, 0.2464, 0.748], ["O", 0.9784, 0.4703, 0.4074], ["Y", 0.9528, 0.0229, 0.3716], ["O", 0.2867, 0.9976, 0.4293], ["O", 0.0329, 0.1853, 0.359], ["O", 0.2068, 0.6006, 0.116], ["Y", 0.4637, 0.9243, 0.4039], ["Y", 0.1879, 0.8369, 0.4134], ["O", 0.0976, 0.9423, 0.276], ["O", 0.6508, 0.114, 0.0202], ["O", 0.8899, 0.7172, 0.5826], ["Ba", 0.7397, 0.4245, 0.4105], ["O", 0.5948, 0.9967, 0.285], ["O", 0.8586, 0.923, 0.244], ["O", 0.5126, 0.9427, 0.8859], ["O", 0.1059, 0.7029, 0.3061], ["O", 0.1248, 0.7123, 0.5374], ["O", 0.0786, 0.8721, 0.0354], ["O", 0.9101, 0.1915, 0.0825], ["O", 0.4668, 0.6316, 0.1168], ["O", 0.889, 0.4614, 0.9464], ["Ba", 0.3531, 0.5179, 0.9706], ["Y", 0.1298, 0.6956, 0.9662], ["O", 0.7724, 0.4031, 0.194], ["O", 0.5367, 0.4006, 0.008], ["O", 0.3491, 0.8647, 0.179], ["Y", 0.9322, 0.094, 0.6444], ["O", 0.8907, 0.2797, 0.5831], ["Y", 0.4724, 0.2011, 0.5889], ["Ba", 0.0349, 0.0805, 0.9329], ["Y", 0.0452, 0.8264, 0.6582], ["Ba", 0.7271, 0.3168, 0.9624], ["O", 0.7086, 0.441, 0.7319], ["O", 0.3544, 0.3785, 0.807], ["O", 0.2905, 0.1213, 0.1811], ["O", 0.3568, 0.7714, 0.3961], ["Ba", 0.4231, 0.2031, 0.905], ["O", 0.3122, 0.5396, 0.3421], ["O", 0.3239, 0.2196, 0.479], ["Y", 0.2249, 0.0498, 0.5932], ["Y", 0.0458, 0.3208, 0.4953], ["O", 0.2266, 0.8943, 0.6882]]}, "structure_after_r2scan": {"lattice_angstrom": [[12.053, -0.01, -0.13], [-0.01, 11.884, 0.38], [-0.13, 0.38, 11.816]], "sites_fractional": [["Ba", 0.4963, 0.614, 0.4996], ["Y", 0.3495, 0.93, 0.8223], ["Y", 0.3118, 0.3919, 0.4774], ["Ba", 0.7099, 0.7655, 0.2877], ["Y", 0.7563, 0.0546, 0.1355], ["Ba", 0.5105, 0.8929, 0.0776], ["Y", 0.0594, 0.4149, 0.9662], ["Y", 0.9145, 0.2839, 0.2123], ["O", 0.5334, 0.0299, 0.5152], ["Ba", 0.8731, 0.5696, 0.7414], ["O", 0.8062, 0.1477, 0.7718], ["O", 0.4523, 0.3722, 0.5974], ["Y", 0.222, 0.2756, 0.7505], ["Y", 0.0023, 0.8176, 0.184], ["O", 0.0238, 0.429, 0.1485], ["O", 0.6366, 0.2462, 0.5035], ["O", 0.8974, 0.6705, 0.266], ["Y", 0.3307, 0.6893, 0.241], ["O", 0.1859, 0.4045, 0.6062], ["Y", 0.1366, 0.5095, 0.2695], ["Y", 0.7251, 0.2799, 0.6644], ["O", 0.103, 0.2665, 0.8837], ["Ba", 0.711, 0.8572, 0.6133], ["O", 0.7621, 0.7345, 0.8], ["O", 0.3471, 0.0063, 0.984], ["Y", 0.6591, 0.0563, 0.8581], ["Y", 0.8717, 0.5684, 0.1085], ["O", 0.0225, 0.7337, 0.8096], ["Y", 0.6716, 0.0983, 0.4102], ["Y", 0.598, 0.5294, 0.1574], ["O", 0.1543, 0.544, 0.8867], ["Ba", 0.2486, 0.6361, 0.7019], ["O", 0.3295, 0.1124, 0.723], ["Y", 0.2101, 0.1622, 0.3322], ["O", 0.3072, 0.7567, 0.893], ["O", 0.5898, 0.7962, 0.4565], ["Y", 0.5048, 0.411, 0.7656], ["Y", 0.9833, 0.6551, 0.4339], ["O", 0.4613, 0.586, 0.7416], ["Y", 0.2317, 0.9828, 0.1246], ["O", 0.9291, 0.9484, 0.7513], ["O", 0.8146, 0.0266, 0.504], ["O", 0.0935, 0.1766, 0.639], ["O", 0.7096, 0.6466, 0.0805], ["O", 0.0521, 0.9758, 0.5175], ["O", 0.9614, 0.716, 0.0369], ["O", 0.7986, 0.1555, 0.2878], ["O", 0.621, 0.5542, 0.3389], ["O", 0.7858, 0.9596, 0.9748], ["O", 0.18, 0.3458, 0.3562], ["Y", 0.8804, 0.8224, 0.8946], ["Ba", 0.5819, 0.6915, 0.8825], ["O", 0.5762, 0.2086, 0.7577], ["O", 0.9915, 0.4779, 0.4101], ["Y", 0.9456, 0.0269, 0.3642], ["O", 0.2885, 0.0002, 0.4252], ["O", 0.0227, 0.1934, 0.3555], ["O", 0.2101, 0.6129, 0.1205], ["Y", 0.4586, 0.917, 0.3908], ["Y", 0.1916, 0.8438, 0.4159], ["O", 0.1015, 0.9609, 0.2733], ["O", 0.6204, 0.1215, 0.0167], ["O", 0.8835, 0.7324, 0.5581], ["Ba", 0.7593, 0.4147, 0.4019], ["O", 0.606, 0.9877, 0.2647], ["O", 0.8649, 0.925, 0.2343], ["O", 0.5361, 0.9171, 0.837], ["O", 0.1201, 0.7132, 0.3048], ["O", 0.1179, 0.7189, 0.541], ["O", 0.0989, 0.8963, 0.0311], ["O", 0.882, 0.1893, 0.0704], ["O", 0.4705, 0.6623, 0.1315], ["O", 0.8938, 0.4759, 0.9434], ["Ba", 0.353, 0.5385, 0.9765], ["Y", 0.1364, 0.7179, 0.9592], ["O", 0.7753, 0.4128, 0.1842], ["O", 0.546, 0.4341, 0.0062], ["O", 0.3542, 0.8779, 0.2151], ["Y", 0.9241, 0.0998, 0.634], ["O", 0.8833, 0.2867, 0.5703], ["Y", 0.4722, 0.1792, 0.5988], ["Ba", 0.9884, 0.0898, 0.9226], ["Y", 0.0314, 0.8325, 0.6512], ["Ba", 0.7294, 0.3345, 0.9641], ["O", 0.6942, 0.4332, 0.7448], ["O", 0.3532, 0.3509, 0.8505], ["O", 0.2661, 0.1556, 0.1663], ["O", 0.3541, 0.7624, 0.4211], ["Ba", 0.4185, 0.2116, 0.0134], ["O", 0.3153, 0.5333, 0.3486], ["O", 0.3142, 0.2073, 0.4911], ["Y", 0.2174, 0.0519, 0.5885], ["Y", 0.0506, 0.3226, 0.5019], ["O", 0.2176, 0.8913, 0.6863]]}, "run_times": ["r²SCAN and HSE06 on the channel's crystal in our DFT code (4 atoms): 11 s on 16 vCPUs (Intel Xeon).", "melt, quench and vibrations of the glass with PET-MAD, 6 runs (94 atoms): 1,695 to 3,672 s each on 4 vCPUs (AMD EPYC).", "r²SCAN relaxation of the glass in our DFT code, 6 runs (94 atoms): 184 to 677 s each on 16 vCPUs (Intel Xeon).", "levels of the glass in our DFT code, once with HSE06 and twice with dielectric-dependent PBE0, 6 runs (94 atoms): 364 to 770 s each on 16 vCPUs (Intel Xeon).", "melt and quench of the insulator on the channel with PET-MAD, 10 runs (278 atoms): 1,029 to 1,804 s each on 16 vCPUs (AMD EPYC).", "r²SCAN relaxation of the stack in our DFT code, 10 runs (368 atoms): 343 to 2,339 s each on 16 vCPUs (Intel Xeon)."]}